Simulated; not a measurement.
{"formula": "Pt4SeS3", "space_group": "P-4m2", "property": "spin–orbit splittings at the band edges", "method": {"name": "r²SCAN with spin–orbit coupling", "program": "dft", "known_error": "In our tests on 11 semiconductors with no atom heavier than tellurium, r²SCAN's split-off energies were typically 5% under the measured ones (in Carrier and Wei, arXiv:cond-mat/0403409), while its gaps are usually too narrow, and its spin splittings have had only one test against measurement (Sakano et al., arXiv:1205.3005)."}, "notes": ["The bands, and so the gap, were made self-consistent with spin–orbit coupling, with no atom moved."], "caution": "Some of these results are doubtful; see the notes after them.", "values": {"r²SCAN_gap_without_the_coupling_eV": 0.62, "r²SCAN_gap_with_the_coupling_eV": 0.53, "valence_top_at": "M", "conduction_bottom_at": "M", "valence_spin_splitting_meV": 0, "valence_spin_splitting_coefficient_α_eV_Å": "under 0.05", "conduction_spin_splitting_meV": 0, "conduction_spin_splitting_coefficient_α_eV_Å": 0.1}, "structure": {"cell": {"a": 3.536, "c": 12.395}, "sites": [["Pt", "2g", 0, 0.5, 0.1331], ["Pt", "2g", 0, 0.5, 0.6221], ["Se", "1a", 0, 0, 0], ["S", "1d", 0, 0, 0.5], ["S", "2e", 0, 0, 0.2556]], "relaxed_in": "r²SCAN", "starting_structure": "a calculated one from the Materials Project"}, "ground_state": {"method": "r²SCAN", "program": "dft", "energy_above_hull_meV_per_atom": 14, "magnetic_order": "none"}, "notes_on_the_results": {"notes": ["r²SCAN's gap with the coupling, 0.53 eV, is well under HSE06's with spin–orbit coupling, 1.47, which can make the spin splittings many times too large.", "Without the coupling, neither edge is a threefold level that lies clear of the other bands, so no split-off energy is given.", "Spins at the valence edge: the band's two branches lie within 1 meV of each other. Near M they have no splitting that is linear in k, or one with a coefficient under 0.05 eV Å. The fit gives about 0.013, which is too small to be resolved here.", "Spins at the conduction edge: the band's two branches lie within 1 meV of each other. Near M they part by 2αk, with a linear coefficient α of 0.10 eV Å across [0 0 1] and next to nothing along it. The spins turn the opposite way to k as k goes round the point, in Dresselhaus's pattern. Their component along any one axis makes up at most 50% of their squared length, with each direction of k weighted by its splitting squared. Rashba's pattern makes up 0% of the spins' squared length, with the same weights.", "The remaining notes are on the crystal's structure and ground state.", "At its size, the gap in r²SCAN is typically 20 to 40% too narrow, by our tests, and can be under half the real one."]}, "run_times": {"this_property": ["r²SCAN+SOC single point with band energies (8 atoms, 128 k-points, with a search for the band edges over many further k-points): 28 s on 16 vCPUs (AMD EPYC)."]}}